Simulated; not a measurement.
{"formula": "B4C", "space_group": "R-3m", "property": "the elastic constants, and the bulk, shear and Young's moduli", "method": {"name": "small strains, starting from the crystal as relaxed in PBE+D3", "program": "our DFT code", "run_in": "PBE+D3", "as_run": ["Our DFT code strained the relaxed crystal, in PBE+D3."], "in_general": "The cell is strained slightly along each independent direction, its atoms are relaxed, and the elastic constants are read from the stresses, in the ground state's own method and magnetic order. The moduli are Hill's means for a dense polycrystal at 0 K. They say how a perfect crystal gives at first, and nothing of when it yields or breaks. Our DFT code, VASP or ABINIT gives the forces and stresses, and our own scripts fit the constants to them. Outside our DFT code they also relax the atoms, and they correct VASP's stress for its cutoff.", "caveats": ["This is the ideal B₁₂(CCC) structure that was first published. Real boron carbide has mostly B₁₁C icosahedra and C–B–C chains, and a model of that is calculated apart."]}, "notes": ["Our DFT code strained the relaxed crystal, in PBE+D3."], "values": {"bulk_modulus_in_GPa": 232, "shear_modulus_in_GPa": 178, "Young's_modulus_in_GPa": 426}, "structure": {"cell": {"a": 5.609, "c": 12.034}, "sites": [["B", "18h", 0.1079, 0.8921, 0.386], ["B", "18h", 0.1657, 0.8343, 0.1406], ["C", "3a", 0, 0, 0], ["C", "6c", 0, 0, 0.1105]], "relaxed_in": "PBE+D3", "starting_structure": "a calculated one from the Materials Project"}, "notes_on_the_results": {"notes": ["Elastic constants in GPa (atoms relaxed under strains of about 1%, x along a and y in the plane of a and b): C₁₁ = 509, C₁₂ = 121, C₁₃ = 74.6, C₃₃ = 531, C₄₄ = 145, C₁₄ = 19.7.", "A polycrystal, by Hill's mean: bulk modulus 232 GPa, shear modulus 178 GPa, Young's modulus 426 GPa, Poisson's ratio 0.19."]}, "run_times": {"this_calculation": ["Our DFT code, PBE+D3 relaxation in a fixed cell for the elastic constants, 4 runs (15 atoms, 175 k-points, 5 steps): 5 to 35 s each on 16 vCPUs, summing to 54 s.", "Our DFT code, PBE+D3 relaxation in a fixed cell for the elastic constants (15 atoms, 175 k-points, 1 step): 8 s on 4 vCPUs (Intel Xeon).", "Together these used 15 vCPU-minutes."]}}